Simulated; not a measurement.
{"step": "Zr(CH3)2Cp2* + H* → Zr(CH3)Cp2* + CH4*", "abbreviations": {"Cp": "cyclopentadienyl, C5H5"}, "face": "D0₂₃-ZrAl₃(110)", "about": "Part of a network of reactions for the thermal atomic layer deposition of ZrAl3 on itself. The slab was cut from the crystal at rev-vdW-DF2's lattice (a = 4.007, c = 17.296 Å), and is 8.6 Å thick, with its lowest 57% of atoms held and Al outermost. In rev-vdW-DF2 it had the lowest surface energy of 26 endings of 5 low-index faces that aren't polar, each in its smallest cell, at chemical potentials midway between those of the film's equilibria with its two neighbouring solids. In rev-vdW-DF2's tests of this slab with Cl, CO and an adatom, a finer k-mesh than the energies' moved an energy of adsorption by up to 0.03 eV (1.9%), a wider cell (where the site was the same) by 0.01 eV (0.7%), and more held layers by 0.05 eV (3.6%), where the percentages are of those energies' mean size. The film is taken to be this form of the crystal, though it may grow in another, or be amorphous.", "method": "Plane-wave PAW DFT in our DFT code. rev-vdW-DF2 made the structures and vibrations, from starts that learned potentials proposed, and r²SCAN+rVV10, optB88-vdW and RPBE are single points on those structures. optB88-vdW is close kin to rev-vdW-DF2, so their agreement shows little, and RPBE has no dispersion, so it binds large fragments too weakly. A star marks what is adsorbed. Each fragment is alone in its cell on a clean face, where a film that grows is crowded and rough. Energies are electronic, with no zero-point energy unless they say so. The slab is Al110Zr30, with its lowest 80 atoms held, in a cell of 2.45 nm² by 27.5 Å, with a dipole correction. Its k-mesh is 2×2 shifted for structures and 2×2 shifted for energies, which are extrapolated from a Gaussian smearing of 0.2 eV. Each energy had a search for lower electronic states. rev-vdW-DF2's also tested for a magnet, and the other methods have spin only where it found one. Wavenumbers are with the slab held still, so by the reduced mass the stretch of a bond to one of its atoms is too low, by up to about half where that atom is much the lighter. Reactants and products are each at their lowest found, and apart, from runs that aren't among those timed here. For a metal complex that any cycle doses, a whole silane, H2, O2, O3 and N2O, that is only among the forms in which it lands from the gas. Atoms count as bonded within 1.22 times the sum of their covalent radii plus 0.1 Å, and hollows of different stacking aren't told apart.", "search": "The learned potential PET-MAD began 18 scans and 40 guesses with the bonds half made, and refined the lowest, which it also tried at 24 other places. Another learned potential climbed from 32 copies of the lowest tops. A second search began from a low pose of Zr(CH3)2Cp2* that DFT had relaxed. DFT tried 3 of the lowest paths, and a lower one may exist. Moves between sites and conformers are taken to be faster than the step. One calculator jumped between all these structures, which is the likely cause of any warning on its trajectory's energy.", "known_errors": ["Against 15 barriers of small molecules on Ru, Rh, Ir and NiAl, derived from measurements (three are those of functionals that match molecular beams, one of them RPBE), the mean absolute error was 0.41 eV (46% of the mean size) in rev-vdW-DF2, 0.50 (55%) in r²SCAN+rVV10, 0.35 (39%) in optB88-vdW and 0.16 (18%) in RPBE. On average rev-vdW-DF2 put the 7 from the gas 0.56 eV (77%) too low, the 5 splittings on the surface 0.29 eV (31%) too low and the 3 recombinations 0.28 eV (22%) too high. In rev-vdW-DF2, 29 differences between them of over 0.2 eV (0.87 on average) were 58% off, and 86% had the right sign. So rev-vdW-DF2 missed our pass mark (0.2 eV and 25%, with differences under 50% off and 85% right in sign). RPBE met it. Trends between faces are barely tested. No measured case had a halogen, a precursor or a large ligand, or was on Mo or a silicide.", "In all 26 whole reactions that were checked against tabulated enthalpies (of metal halides, carbonyls and RuO₄), all four methods put the way from the gaseous precursor to the film too far uphill, by a mean 1.6 to 1.9 eV a molecule (47% to 57% of the mean size). Their spread doesn't show this error, and how it's shared among the steps is unknown.", "A random 162 steps were searched again on PET-MAD alone, about three times as hard and from another seed. In rev-vdW-DF2 its top was over 0.1 eV lower (about 14% of a typical barrier) in 24, and that much higher in 11. Only 10 of the lower ones were converged saddles that lead to the products, and those were at most 0.5 eV lower.", "As a test of the program alone, VASP made r²SCAN+rVV10 single points on the same structures for 1099 steps of smaller fragments without spin. Its barriers differed from our DFT code's by a mean 0.004 eV (0.6% of their mean size), and by at most 0.03."], "outcome": "The top is a saddle that was converged on DFT's forces, with a negative curvature along its mode. DFT relaxations from its two sides gave the structures before and after it. Those could stop at 0.05 eV/Å, so either may be a shelf and no true minimum.", "top_above_the_reactants_eV": {"rev-vdW-DF2": 0.77, "r²SCAN+rVV10": 0.98, "optB88-vdW": 0.78, "RPBE": 1.12, "range": "0.35 eV, 38% of their mean size (0.21 eV without RPBE)"}, "reaction_energy_eV": {"rev-vdW-DF2": -0.92, "r²SCAN+rVV10": -0.8, "optB88-vdW": -0.88, "RPBE": -0.79, "range": "0.13 eV, 15% of their mean size (0.12 eV without RPBE)", "signs": "agree"}, "rates": {"about": "By transition-state theory, at kT/h over the highest in free energy of the top and the two sides, with no tunnelling, diffusion or count of equivalent paths. Where two fragments meet, a constant is per site, and is to be multiplied by both coverages. The adsorbate's atoms vibrate harmonically on a rigid slab, with imaginary modes and those under 50 cm⁻¹ raised to that, which understates the entropy of what is loosely bound.", "°C": [200, 300, 400], "forward": {"rev-vdW-DF2_zero_point_change_to_the_top_eV": 0.02, "rev-vdW-DF2_prefactor_over_the_top_at_300_°C_per_s": "3.0e+12", "log10_rate_constant_per_s": {"rev-vdW-DF2": [4.0, 5.5, 6.5], "r²SCAN+rVV10": [1.8, 3.7, 5.0], "optB88-vdW": [3.9, 5.4, 6.5], "RPBE": [0.3, 2.4, 3.9], "range": [3.7, 3.1, 2.6], "range_without_RPBE": [2.2, 1.8, 1.5]}}, "backward": {"rev-vdW-DF2_zero_point_change_to_the_top_eV": -0.08, "rev-vdW-DF2_prefactor_over_the_top_at_300_°C_per_s": "5.9e+09", "log10_rate_constant_per_s": {"rev-vdW-DF2": [-7.3, -4.4, -2.3], "r²SCAN+rVV10": [-8.2, -5.1, -3.0], "optB88-vdW": [-7.0, -4.1, -2.1], "RPBE": [-9.6, -6.3, -3.9], "range": [2.6, 2.2, 1.8], "range_without_RPBE": [1.2, 1.0, 0.9]}}}, "in_rev-vdW-DF2": {"apart": {"Zr(CH3)2Cp2*": "C to 1 Al", "H*": "H to 2 Al", "Zr(CH3)Cp2*": "Zr to 2 Al; C to 1 Al", "CH4*": "no bond to the slab"}, "along_the_path": {"before": {"eV_against_the_top_on_the_structures_mesh": -0.38, "parting_Zr1–C2_Å": 2.38, "forming_C2–H30_Å": 2.38, "bonded": "H to 1 Al"}, "top": {"eV_against_the_top_on_the_structures_mesh": 0.0, "parting_Zr1–C2_Å": 2.52, "forming_C2–H30_Å": 1.55, "bonded": "Zr to 1 Al; H to 1 Al"}, "after": {"eV_against_the_top_on_the_structures_mesh": -1.74, "parting_Zr1–C2_Å": 5.66, "forming_C2–H30_Å": 1.1, "bonded": "Zr to 2 Al; C to 1 Al"}}, "at_the_top": {"bonds_to_the_slab_Å": {"Zr1–Al(s)": [3.26], "H30–Al(s)": [1.92]}, "own_bonds_Å": {"Zr1–C2": 2.52, "Zr1–C6": 2.37, "Zr1–C10": 2.58, "Zr1–C12": 2.56, "C10–C12": 1.42, "Zr1–C14": 2.51, "C12–C14": 1.42, "Zr1–C16": 2.52, "C14–C16": 1.42, "Zr1–C18": 2.55, "C10–C18": 1.42, "C16–C18": 1.41, "Zr1–C20": 2.55, "Zr1–C22": 2.56, "C20–C22": 1.41, "Zr1–C24": 2.52, "C22–C24": 1.42, "Zr1–C26": 2.52, "C24–C26": 1.42, "Zr1–C28": 2.53, "C20–C28": 1.42, "C26–C28": 1.41, "Zr1–H30": 1.99}, "bader_charge_e": -0.45, "bader_charges_e": {"Zr1": 1.88, "C2": -0.29, "C6": -0.43, "C10": -0.16, "C12": -0.13, "C14": -0.15, "C16": -0.14, "C18": -0.12, "C20": -0.15, "C22": -0.12, "C24": -0.15, "C26": -0.14, "C28": -0.14}, "work_function_eV": {"clean": 4.21, "with_it": 3.85}, "largest_move_of_a_slab_atom_Å": 0.24, "wavenumbers_cm-1": "990i 26 30 37 53 59 65 69 123 148 209 214 227 231 246 256 267 280 313 319 321 341 355 405 496 586 598 603 604 609 672 775 784 785 786 791 800 803 831 833 834 834 884 887 889 890 911 1004 1006 1012 1014 1054 1055 1056 1058 1083 1126 1126 1136 1249 1251 1360 1361 1364 1367 1388 1401 1402 1409 1425 1426 1432 1435 1483 2884 2915 2957 2987 2996 3021 3093 3105 3125 3127 3135 3138 3143 3145 3155 3156", "structure_Å": "Zr1 0.00 0.00 3.46; C2 1.53 1.86 2.70; H3 1.92 1.99 3.72; H4 2.37 1.65 2.02; H5 1.03 2.78 2.38; C6 -1.40 -1.62 2.43; H7 -0.81 -2.36 1.86; H8 -2.18 -1.22 1.77; H9 -1.90 -2.14 3.27; C10 1.69 -1.94 3.26; H11 1.82 -2.48 2.32; C12 2.42 -0.82 3.71; H13 3.21 -0.31 3.16; C14 1.93 -0.46 5.00; H15 2.29 0.37 5.61; C16 0.92 -1.39 5.35; H17 0.37 -1.41 6.29; C18 0.76 -2.30 4.28; H19 0.06 -3.13 4.24; C20 -1.57 2.01 3.47; H21 -1.57 2.68 2.61; C22 -2.39 0.88 3.64; H23 -3.14 0.51 2.94; C24 -2.06 0.27 4.88; H25 -2.50 -0.63 5.29; C26 -1.04 1.06 5.49; H27 -0.58 0.88 6.46; C28 -0.73 2.13 4.62; H29 0.00 2.91 4.79; H30 0.62 0.95 1.82; Al(s) -0.31 0.39 0.23"}}, "notes": ["Zr(CH3)2Cp2* is taken as it lands from the gas, with no full bond from its Zr to the slab. A form with one may be much lower, and may be the one in which it lands on another face.", "Whatever has over nine atoms other than H is in a wider cell than the rest. Each energy is taken against its own cell's clean slab."], "run_times": ["a search for a fragment's poses with the learned potential PET-MAD (169 atoms): 1,990 s on 16 vCPUs (AMD EPYC).", "a search for a step's saddles with the learned potential PET-MAD, 2 runs (170 atoms): 6,237 to 6,338 s each on 16 vCPUs (Intel Xeon).", "rev-vdW-DF2 search for a saddle and its ends in our DFT code, with the learned potential PET-MAD choosing the steps, 4 runs (170 atoms): 750 to 6,857 s each on 16 vCPUs (AMD EPYC, Intel Xeon).", "rev-vdW-DF2 relaxation of a slab in our DFT code (140 atoms): 65 s on 16 vCPUs (AMD EPYC).", "rev-vdW-DF2 single point on a slab in our DFT code, with a search for lower electronic states, 3 runs (140 to 170 atoms): 54 to 433 s each on 16 vCPUs (AMD EPYC, Intel Xeon).", "r²SCAN+rVV10 single point on a slab in our DFT code, with a search for lower electronic states, 2 runs (140 to 170 atoms): 201 to 318 s each on 16 vCPUs (AMD EPYC, Intel Xeon).", "optB88-vdW single point on a slab in our DFT code, with a search for lower electronic states, 2 runs (140 to 170 atoms): 87 to 104 s each on 16 vCPUs (AMD EPYC, Intel Xeon).", "RPBE single point on a slab in our DFT code, with a search for lower electronic states, 2 runs (140 to 170 atoms): 33 to 64 s each on 16 vCPUs (AMD EPYC).", "searches for saddles and their ends with a learned potential, and not DFT (170 atoms): 13 s on one shared H100.", "rev-vdW-DF2 force constants of an adsorbate by finite differences in our DFT code, 5 runs (170 atoms): 1,290 to 3,980 s each on 16 vCPUs (AMD EPYC, Intel Xeon)."]}